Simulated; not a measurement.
{"formula": "Ti2CoPt2CuZn2", "space_group": "P-4m2", "property": "orbital make-up of the electronic states", "method": {"name": "r²SCAN, with Löwdin's projections of the states", "program": "our DFT code", "known_error": "In our tests on 61 crystals, our DFT code and VASP agreed within 0.05 eV on a centre and 1 point on a share nine times in ten, but another choice of orbitals often changes a share by 10 to 60% of itself, and typically moves a centre by 0.1 eV, or by 0.3 for an early metal's d and 0.7 for a metal's p."}, "notes": ["Our DFT code projects the states on free atoms' orbitals, made orthogonal by Löwdin's method, and our own script averages over energy, so counts and shares are approximate.", "A shell's centre is the mean energy of the middle 80% of its filled states, over all its element's atoms, and its marks are the means around their 10% and 90% points. Its count includes its share of the bonds, so a formally empty shell has one too.", "In our tests against measurement (in arXiv:1505.05245 and arXiv:2007.11150), r²SCAN put the d states of Zn and Cd 1.6 to 3.2 eV too high.", "Energies are from the Fermi level, and states are counted down to −12 eV, or −17 for Ti 3d and Zn 3d. A shell may have gaps between its marks, so its centre is a mean and needn't be a level. Weight in a distant band can pull a mark far out, and the centre too.", "Densities of states are of both spins, and are converged to about 5%, except beside narrow peaks and in dips. Those at the Fermi level are averaged over about 0.1 eV, so beside a steep edge they take in its tail.", "The rest of the states lies in shells that aren't named, such as most elements' outer s, or in no orbital, as between the atoms. Most metals' empty p shells aren't projected on, so their neighbours' counts and shares take in part of that weight.", "These states are calculated without spin–orbit coupling, which would split Pt 5d.", "The remaining notes are on the crystal's structure and ground state.", "r²SCAN can give a metal moments that are too large, or that the real one lacks, and can choose the wrong order."], "values": {"filled_shells": {"Ti 3d": {"electrons_per_atom": 3.0, "centre_eV": -2.45, "lower_mark_eV": -5.6, "upper_mark_eV": -0.3}, "Co 3d": {"electrons_per_atom": 7.8, "centre_eV": -2.35, "lower_mark_eV": -4.2, "upper_mark_eV": -1.2}, "Pt 5d": {"electrons_per_atom": 9.0, "centre_eV": -4.16, "lower_mark_eV": -6.0, "upper_mark_eV": -2.5}, "Cu 3d": {"electrons_per_atom": 9.7, "centre_eV": -3.3, "lower_mark_eV": -4.5, "upper_mark_eV": -2.4}, "Zn 3d": {"electrons_per_atom": 10.0, "centre_eV": -7.4, "lower_mark_eV": -7.6, "upper_mark_eV": -6.5}}, "states_at_the_fermi_level_per_eV_per_atom": 0.49, "mean_states_per_eV_per_atom_in_ranges_from_the_fermi_level": {"−1.5 to 0 eV": 0.56, "−0.3 to 0 eV": 0.48, "0 to 0.3 eV": 0.55, "0 to 1.5 eV": 0.69}, "shares_at_the_fermi_level_percent": {"Ti 3d": 54, "Pt 5d": 10, "Co 3d": 9, "Cu 3d": 5, "Zn 3d": 1, "the rest": 22}, "states_at_the_fermi_level_per_eV_per_atom_of_its_element": {"Ti 3d": 1.06, "Co 3d": 0.34, "Pt 5d": 0.19, "Cu 3d": 0.18, "Zn 3d": 0.01}}, "structure": {"cell": {"a": 4.277, "c": 6.096}, "sites": [["Ti", "2g", 0, 0.5, 0.2447], ["Co", "1a", 0, 0, 0], ["Pt", "1b", 0.5, 0.5, 0], ["Pt", "1d", 0, 0, 0.5], ["Cu", "1c", 0.5, 0.5, 0.5], ["Zn", "2g", 0, 0.5, 0.7498]], "relaxed_in": "r²SCAN", "starting_structure": "a calculated one from the Open Quantum Materials Database"}, "ground_state": {"method": "r²SCAN", "program": "our DFT code", "energy_above_hull_meV_per_atom": 0, "magnetic_order": "antiferromagnetic"}, "notes_on_the_results": {"notes": ["Within 1.5 eV of the Fermi level the density of states, per eV and atom and averaged over about 0.1 eV, is highest (1.94) at the upper end of that range. Within 1.5 eV of the Fermi level it is lowest (0.19) at +0.65 eV."]}, "run_times": {"this_property": ["Our DFT code, r²SCAN single point with density of states (16 atoms, 6×6×6 k-mesh, 11×11×11 k-mesh for the density of states, spin-polarised): 2.3 min on 16 vCPUs (AMD EPYC)."]}}